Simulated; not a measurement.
{"formula": "C6H6AgNO3S", "space_group": "P2_1/c", "property": "point defect", "of": {"defect": "Cl on O's site", "site": ["O", "4e", 0.1652, 0.5822, 0.5285]}, "method": {"name": "r²SCAN+rVV10 supercell at one k-point, searched from several starting structures in PBEsol, corrected for its size, and set against HSE06's band edges", "program": "VASP 6.6.1, with our DFT code for the band edges and the permittivity, and pydefect 0.10.1 for the correction"}, "notes": ["Charges from +1 to −1 were calculated, in a supercell of 72 atoms whose images lie 8.8 Å apart. There, at one mean-value k-point, away from Γ, VASP relaxed 13 defect structures with PBEsol, and then, with r²SCAN+rVV10, the best at each charge that the defect held. A relaxation stops, often at its first step in the second functional, once it is predicted to gain under 4 meV more in the first or 8 meV in the second, and that gain is counted. One that runs out of steps may have up to 50 meV left. The size correction (after Kumagai and Oba) uses a static permittivity of 4.2 to 5.2 by axis. Of three sites it is on the one that is lowest at a charge of +1, by 0.05 and 0.06 eV in PBEsol. Its other charges were started only there, and on another site its levels may differ.", "The remaining notes are on the crystal's structure and ground state.", "r²SCAN+rVV10 puts Cu's and Ag's filled d levels too high, so such a compound's gap is typically 0.6 to 1.1 eV too narrow, and can close."], "caution": "Some of these results are doubtful; see the notes after them.", "values": {"stable_charges": null, "transition_levels": null, "formation_energy_with_fermi_level_at_valence_band_top_eV": null, "formation_energy_with_fermi_level_in_mid_gap_eV": null}, "structure": {"cell": {"a": 9.104, "b": 8.778, "c": 9.383, "beta": 100.9}, "sites": [["Ag", "4e", 0.0398, 0.2173, 0.1153], ["C", "4e", 0.3257, 0.093, 0.6258], ["C", "4e", 0.3716, 0.615, 0.7571], ["C", "4e", 0.3812, 0.0334, 0.7633], ["C", "4e", 0.4224, 0.1648, 0.5476], ["C", "4e", 0.4265, 0.676, 0.8941], ["C", "4e", 0.4674, 0.5433, 0.6793], ["O", "4e", 0.1067, 0.5046, 0.7608], ["O", "4e", 0.1247, 0.7263, 0.2069], ["O", "4e", 0.1652, 0.5822, 0.5285], ["N", "4e", 0.1712, 0.0803, 0.5673], ["H", "4e", 0.127, -0.0101, 0.613], ["H", "4e", 0.1519, 0.0657, 0.4573], ["H", "4e", 0.3053, 0.522, 0.3231], ["H", "4e", 0.3513, 0.7319, 0.9546], ["H", "4e", 0.3789, 0.2103, 0.4403], ["H", "4e", 0.4221, 0.4945, 0.5744], ["S", "4e", 0.1792, 0.6202, 0.6827]], "relaxed_in": "r²SCAN+rVV10", "starting_structure": "a measured one from the Crystallography Open Database"}, "ground_state": {"method": "r²SCAN+rVV10", "program": "our DFT code", "energy_above_hull_meV_per_atom": 235, "magnetic_order": "none"}, "notes_on_the_results": {"notes": ["The band edges are HSE06's, by our DFT code, 4.2 eV apart. Aligned by the mean electrostatic potential, HSE06's valence-band top lies 0.51 eV below r²SCAN+rVV10's, and its conduction-band bottom 0.41 eV above r²SCAN+rVV10's, whose gap is 3.30 eV with the supercell's settings. Unless it is said below, a deep level stays put while those edges move, so its depth changes by that edge's shift.", "The defect's levels aren't settled, since at a charge of 0 the whole cell rearranged. Started from the same rearrangement, the perfect supercell gains nothing that matters in PBEsol, so the rearrangement is the defect's own, and reaches too far for this cell.", "The study goes on without counting those runs of the defect, so none of the numbers below is settled. As the Fermi level rises through the gap, the defect's charge goes from +1 to 0, then −1. (+1/0) isn't settled: it comes out 0.26 eV above the valence-band top and 3.97 eV below the conduction-band bottom, but would move towards the trapped hole's level by as much as that one is too deep. The crossing (+1/−1) doesn't depend on that, and lies 1.08 eV above the valence-band top. (0/−1) lies 1.90 eV above the valence-band top and 2.33 eV below the conduction-band bottom: its hole traps itself on a single Ag (one with 1 Cl, 1 N and 3 O neighbours). That comes from the closed shell's own orbital, counted from the band edge, which avoids the self-interaction that spreads such a carrier. This level moves with that edge, so HSE06's shift is no part of its depth.", "At a charge of +1, it has 1 S at 2.06 Å and 2 H at 2.45 to 2.49 Å, where O had 1 S at 1.47 Å and 2 H at 2.42 to 2.56 Å, and lies 0.4 Å off the site. At a charge of −1, it has 4 H at 2.56 to 2.96 Å, 3 Ag at 2.59 to 2.85 Å and 1 C at 2.97 Å, where O had 1 S at 1.47 Å, 1 Ag at 2.40 Å and 2 H at 2.42 to 2.56 Å (of which 1 S is now 3.44 Å away), and lies 2.1 Å off the site, and one H atom has moved 0.8 Å off its site. At a charge of 0 the defect has the trapped hole. 61% of its orbital is on one Ag, with 15% on one Cl and 8% on one N nearby. The Ag's bond to N, of 2.37 Å, shortens by 0.10 Å, its 3 bonds to O, of 2.39 to 2.61 Å, shorten by between 0.10 and 0.18 Å, and its bond to Cl, of 2.59 Å, shortens by 0.21 Å.", "Formation energy, not settled: 1.28 eV with the Fermi level in mid-gap (1.24 eV at the valence-band top and −0.83 eV at the conduction-band bottom), with chemical potentials, counted from the elements at 0 K, of −2.10 eV for Cl and −2.36 eV for O, in equilibrium with elemental C, solid H₂O from the Materials Project, solid (NH₄)₄(CO₃)(HCO₃)₂·H₂O from the Materials Project, solid NH₄Cl from the Materials Project and solid NH₄HCO₃ from the Materials Project. By these energies the crystal can't form from H₂, N₂ and O₂ at 1000 K and 1 bar (−0.71 eV for H, −1.03 eV for N and −1.10 eV for O), so, of the growths that its competing phases allow, the one that needs the least of those gases is taken, whether or not it is the best. Where the energy is below zero, the defect would form until it had moved the Fermi level. These energies put the crystal 235 meV per atom above its competing phases of other formulas, so it is taken as level with them, which narrows the chemical potentials' range or fixes them.", "At a charge of 0 the defect can capture an electron from the conduction-band bottom, which frees 2.33 eV. Its luminescence isn't settled, since its levels aren't, so these numbers are only for information. The atoms then move, by 3.3 amu^½ Å in mass-weighted distance, and give 0.61 eV to phonons, so the emission peaks at 1.72 eV. Of that relaxation, 0.21 eV is the correction for the cell's size, mostly for the ions' polarisation beyond it. The motion and its forces are only those within the cell. By the forces that set off that motion, the phonons' mean energy is 68 meV, and so the Huang–Rhys factor is 8.9. That makes the band 0.48 eV wide at half its height in the cold, and 0.52 eV at 300 K. The two states' parabolas cross 1.2 eV up, which is the classical barrier to capture without light. Any error in HSE06's gap passes into these energies.", "At a charge of +1 and −1 at least one starting structure didn't settle, or rearranged the whole cell, and is left out.", "These further numbers aren't settled. A state at a charge of 0 isn't counted, since the whole cell rearranged. If it is counted, then by r²SCAN+rVV10's own states, at +1, 0 and −1, without the trapped one, (+1/0) lies 0.89 eV above the valence-band top, and (0/−1) lies 1.26 eV above the valence-band top.", "At a charge of −1 it has moved so far that it is really an interstitial beside a vacancy. Only the nearest neighbours are listed, so longer bonds may be left out."], "on_the_method": {"known_error": "Twenty donors' levels were 0.15 eV from measured ones on average, but the seven deeper than 0.1 eV were 0.4 off and the worst 1.4; formation energies were 0.5 eV off for Schottky and Frenkel pairs, nearly all in halides, and a like calculation of neutral oxygen vacancies was 0.8 eV off."}}, "run_times": {"this_property": ["Our DFT code, r²SCAN single point, 2 runs (72 atoms): 11 s (18 k-points) and 20 s (60 k-points) on 16 vCPUs (AMD EPYC).", "Our DFT code, r²SCAN single point with band energies, 5 runs (72 atoms): from 12 s (24 k-points, bands at 4 k-points) to 28 s (18 k-points, bands at 47 k-points) on 16 vCPUs (AMD EPYC), summing to 1.8 min.", "Our DFT code, HSE06 single point with band energies (72 atoms, 8 k-points, bands at 1 k-point): 2.1 min on 32 vCPUs (Intel Xeon).", "Our DFT code, r²SCAN DFPT Γ-point phonons, permittivity and Born charges with their ground state (72 atoms, 18 k-points, further k-points of its own for the field's response): 3.9 min on 16 vCPUs (AMD EPYC).", "pydefect, finite-size charge corrections, 41 runs: 2 to 7 s each on 4 vCPUs, summing to 2.2 min.", "Its runs, timed or not, include those on the perfect crystal, and any on an element, but not those behind its hull of competing phases."]}}